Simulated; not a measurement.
{"formula": "C17H11N5O2", "space_group": "P-1", "property": "Bader charges", "method": {"name": "r²SCAN+rVV10, with Bader's analysis of the density", "program": "our DFT code", "known_error": "In our tests on over 100 crystals, our DFT code's and VASP's mean charges of an element differed by 0.01 e in the median, and by about 0.3 e at most, in perchlorates, where our DFT code's match a calculation with all the electrons."}, "notes": ["Sites are numbered by element in the order of the structure's list, and are given only where an element's atoms differ by 0.05 e or more.", "A Bader charge is not an oxidation state: in a salt it's usually smaller, and in an alloy it also counts how the atoms share the space.", "Our own script averages the atoms' charges, and gives any maximum of the density on a bond between two like atoms of a non-metal or metalloid to those atoms."], "caution": "The crystal's structure or ground state is in some doubt; see the notes after the results.", "values": {"mean_charges_e": {"C": 0.16, "H": 0.1, "O": -0.51, "N": -0.55}, "charges_of_unlike_sites_e": {"C1": -0.02, "C2": 0.64, "C3": -0.02, "C4": -0.01, "C5": 0.24, "C6": -0.03, "C7": 0.01, "C8": 0.01, "C9": 0.0, "C10": -0.02, "C11": -0.01, "C12": -0.03, "C13": 0.0, "C14": 0.0, "C15": 0.96, "C16": 0.01, "C17": 0.98, "N1": -0.74, "N2": 0.34, "N3": -0.93, "N4": -0.71, "N5": -0.69}, "mean_basin_volumes_Å3": {"C": 9.9, "H": 6.1, "O": 16.6, "N": 12.4}}, "structure": {"cell": {"a": 6.81, "b": 7.52, "c": 14.383, "alpha": 74.25, "beta": 82.62, "gamma": 69.39}, "sites": [["C", "2i", 0.1407, 0.4425, 0.1858], ["C", "2i", 0.1632, 0.7287, 0.056], ["C", "2i", 0.1686, 0.2448, 0.2158], ["C", "2i", 0.1879, 0.5246, 0.0894], ["C", "2i", 0.2403, 0.5532, 0.4712], ["C", "2i", 0.2436, 0.1259, 0.15], ["C", "2i", 0.2431, 0.5361, 0.5701], ["C", "2i", 0.2599, 0.4041, 0.0233], ["C", "2i", 0.2724, 0.3922, 0.4343], ["C", "2i", 0.2744, 0.3545, 0.6333], ["C", "2i", 0.2867, 0.2041, 0.0541], ["C", "2i", 0.2963, 0.213, 0.4983], ["C", "2i", 0.2955, 0.1904, 0.5986], ["C", "2i", 0.2952, 0.9492, 0.7573], ["C", "2i", 0.2996, 0.5009, 0.9267], ["C", "2i", 0.3142, 0.9986, 0.66], ["C", "2i", 0.313, 0.7529, 0.8091], ["H", "2i", 0.0839, 0.5369, 0.2355], ["H", "2i", 0.1073, 0.8222, 0.1062], ["H", "2i", 0.1346, 0.1783, 0.2903], ["H", "2i", 0.2224, 0.663, 0.5967], ["H", "2i", 0.2687, 0.9705, 0.176], ["H", "2i", 0.2802, 0.4091, 0.3571], ["H", "2i", 0.2637, 0.0552, 0.8003], ["H", "2i", 0.2844, 0.3409, 0.7096], ["H", "2i", 0.3132, 0.0872, 0.4712], ["H", "2i", 0.339, 0.1137, 0.0026], ["H", "2i", 0.3408, 0.8847, 0.6223], ["O", "2i", 0.1758, 0.886, 0.4364], ["O", "2i", 0.1993, 0.7535, 0.3173], ["N", "2i", 0.2004, 0.8176, 0.968], ["N", "2i", 0.2037, 0.743, 0.404], ["N", "2i", 0.2675, 0.6985, 0.9062], ["N", "2i", 0.3628, 0.438, 0.8468], ["N", "2i", 0.3709, 0.5949, 0.7741]], "relaxed_in": "r²SCAN+rVV10", "starting_structure": "a measured one from the Crystallography Open Database"}, "ground_state": {"method": "r²SCAN+rVV10", "program": "our DFT code", "energy_above_hull_meV_per_atom": 351, "magnetic_order": "none"}, "notes_on_the_results": {"notes": ["The remaining notes are on the crystal's structure and ground state.", "In our tests on crystals of molecules, so narrow a gap in r²SCAN+rVV10 was typically 25 to 40% narrower than HSE06's, which may itself be too narrow."]}, "run_times": {"this_property": ["Our DFT code, r²SCAN+rVV10 single point with Bader charges (70 atoms, 72 k-points): 73 s on 16 vCPUs (AMD EPYC)."]}}